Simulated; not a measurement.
{"formula": "La5AgGa4", "space_group": "P4/mmm", "property": "orbital make-up of the electronic states", "method": {"name": "r²SCAN, with Löwdin's projections of the states", "program": "our DFT code", "known_error": "In our tests on 61 crystals, our DFT code and VASP agreed within 0.05 eV on a centre and 1 point on a share nine times in ten, but another choice of orbitals often changes a share by 10 to 60% of itself, and typically moves a centre by 0.1 eV, or by 0.3 for an early metal's d and 0.7 for a metal's p."}, "notes": ["Our DFT code projects the states on free atoms' orbitals, made orthogonal by Löwdin's method, and our own script averages over energy, so counts and shares are approximate.", "A shell's centre is the mean energy of the middle 80% of its filled states, over all its element's atoms, and its marks are the means around their 10% and 90% points. Its count includes its share of the bonds, so a formally empty shell has one too.", "Energies are from the Fermi level, and states are counted down to −12 eV, or −17 for La 5d, Ga 4s and Ga 4p. A shell may have gaps between its marks, so its centre is a mean and needn't be a level. Weight in a distant band can pull a mark far out, and the centre too.", "Densities of states are of both spins, and are converged to about 5%, except beside narrow peaks and in dips. Those at the Fermi level are averaged over about 0.1 eV, so beside a steep edge they take in its tail.", "The rest of the states lies in shells that aren't named, such as most elements' outer s, or in no orbital, as between the atoms. Most metals' empty p shells aren't projected on, so their neighbours' counts and shares take in part of that weight.", "The d shell of La is wide enough to take in part of the neighbours' states, so its weight in the filled states and at the Fermi level can be too high.", "The f shell of La is empty in the free atom, so its count is mixed in from other states, and its weight in the filled states and at the Fermi level depends much on the projection."], "values": {"filled_shells": {"La 5d": {"electrons_per_atom": 2.2, "centre_eV": -1.84, "lower_mark_eV": -5.8, "upper_mark_eV": -0.2}, "La 4f": {"electrons_per_atom": 0.2, "centre_eV": -1.06, "lower_mark_eV": -4.0, "upper_mark_eV": -0.2}, "Ag 4d": {"electrons_per_atom": 9.8, "centre_eV": -4.94, "lower_mark_eV": -5.2, "upper_mark_eV": -4.7}, "Ga 4s": {"electrons_per_atom": 1.2, "centre_eV": -5.88, "lower_mark_eV": -6.6, "upper_mark_eV": -4.1}, "Ga 4p": {"electrons_per_atom": 1.9, "centre_eV": -1.42, "lower_mark_eV": -3.3, "upper_mark_eV": -0.3}}, "states_at_the_fermi_level_per_eV_per_atom": 0.57, "mean_states_per_eV_per_atom_in_ranges_from_the_fermi_level": {"−1.5 to 0 eV": 0.74, "−0.3 to 0 eV": 0.83, "0 to 0.3 eV": 0.5, "0 to 1.5 eV": 1.1}, "shares_at_the_fermi_level_percent": {"La 5d": 59, "Ga 4p": 24, "La 4f": 7, "Ga 4s": 2, "Ag 4d": 1, "the rest": 7}, "states_at_the_fermi_level_per_eV_per_atom_of_its_element": {"La 5d": 0.67, "La 4f": 0.082, "Ag 4d": 0.06, "Ga 4s": 0.034, "Ga 4p": 0.34}}, "structure": {"cell": {"a": 3.747, "c": 19.231}, "sites": [["La", "1a", 0, 0, 0], ["La", "2g", 0, 0, 0.1977], ["La", "2g", 0, 0, 0.394], ["Ag", "1d", 0.5, 0.5, 0.5], ["Ga", "2h", 0.5, 0.5, 0.0985], ["Ga", "2h", 0.5, 0.5, 0.2994]], "relaxed_in": "r²SCAN", "starting_structure": "a calculated one from the Alexandria database"}, "ground_state": {"method": "r²SCAN", "program": "our DFT code", "energy_above_hull_meV_per_atom": 52, "magnetic_order": "none"}, "notes_on_the_results": {"notes": ["Within 1.5 eV of the Fermi level the density of states, per eV and atom and averaged over about 0.1 eV, is highest (1.90) at +1.05 eV. Within 1.5 eV of the Fermi level it is lowest (0.47) at +0.15 eV."]}, "run_times": {"this_property": ["Our DFT code, r²SCAN single point with density of states (10 atoms, 300 k-points, 1,296-point k-mesh for the density of states): 15 s on 16 vCPUs (AMD EPYC)."]}}